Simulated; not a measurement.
{"title": "Dissociative adsorption, on bare InAs(110): HfCl₄ dissociates at its bond to Cl", "sort": "dissociative adsorption", "process": "Steps of this sort occur in chemical vapour and atomic layer deposition. These molecules and this surface are one of many combinations that were calculated for comparison, and need not be a working process.", "equation": "HfCl₄ → HfCl₃* + Cl*", "notation": "A star marks what is bound to the surface.", "surface": "bare InAs(110)", "molecules": ["HfCl₄, hafnium tetrachloride"], "series": [{"series": "on several surfaces: HfCl₄ dissociates at its bond to Cl", "what_changes": "the surface", "here": "bare InAs(110)"}, {"series": "on bare InAs(110): MCl₄ dissociates at its bond to Cl", "what_changes": "the central atom M", "here": "Hf"}, {"series": "on bare InAs(110): HfL₄ dissociates at its bond to L", "what_changes": "the ligand L", "here": "Cl"}], "method": {"slab": "The slab was cut from the bulk crystal, with 5 atomic layers and a bare, relaxed back. The lowest 2 are held. The cell has r²SCAN+rVV10's own lattice constants. For this record DFT relaxed all but the 24 held atoms of the slab's 60 (In₃₀As₃₀), in a periodic cell of 12.90 by 12.16 Å at 90° (1.57 nm²) that is 25 Å high.", "dft": "Plane-wave PAW DFT in our DFT code, with a cutoff of 510 eV (around which the plane waves fade out), a 2×2 mesh of k-points shifted from Γ by 0.5 and 0.5 of a step, Gaussian smearing of 0.01 eV and a dipole correction. Each gas is one molecule in a box, at the same cutoff. Structures were converged on r²SCAN+rVV10's own forces, to 0.03 eV/Å unless a doubt says otherwise, by our optimiser, in which a learned potential only chooses the next point. Each energy is then a single point with a search for lower electronic states, magnetic ones included. The values in HSE06-D3(BJ), rev-vdW-DF2, RPBE and ωB97M-V are such single points on r²SCAN+rVV10's structures, and not those methods' own minima or saddles. RPBE has no dispersion term, so can put a state that dispersion binds, as it does a large adsorbed molecule, far too high.", "search": "Paths were searched with the potential PET-MAD (PET-MAD-S 1.6, learned from r²SCAN without spin), with D3(BJ) added. From 4 choices of reacting atoms it relaxed 208 poses with the bonds half made, tried to climb from 20 of them to saddles, and drove the bonds from 20 other starts, and found 28 paths, repeats included. The choices were of these sorts: with the molecule's Hf brought to an As atom bonded to three In, and its Cl to an In atom bonded to three As, across the bond between those; with the molecule's Hf brought to an As atom bonded to four In, and its Cl to an In atom bonded to three As, across the bond between those. A second learned potential made 128 further searches for saddles and relaxed 200 poses of the adsorbed gas. 7 of the lowest paths were then tried in DFT. The record gives one that runs downhill from the gas if there is one, and otherwise the lowest, preferring those without side reactions. Each saddle has a negative curvature in DFT, and was followed down on both sides. A lower path, or another reaction altogether, may exist. Any barrier between the gas and the path's start wasn't searched for in DFT.", "zero_point_terms": "They are harmonic, from the vibrations of 11 atoms at and around the reacting bonds, with all the others held. Each is for r²SCAN+rVV10's own states, and needn't suit a method whose value is between others.", "warnings": "The optimiser's points go through the program's interface for dynamics, which can warn of a trajectory's energy whenever the search jumps to an unrelated structure. A real change of electronic state at a given structure shows against its single point, and is then listed as a doubt."}, "known_errors": ["This sort of step missed our check against measurements. Against 2 measured activation energies of water's and methanol's sticking on Si(001), with zero-point terms added, r²SCAN+rVV10 was off by 0.45 eV on average (123% of their mean size), and too low in each. On the same structures the error was 0.27 eV (74%) in HSE06-D3(BJ), 0.33 eV (92%) in rev-vdW-DF2, 0.15 eV (40%) in RPBE. An apparent activation energy of sticking is only a rough measure of the saddle's energy from the gas. No precursor was checked.", "In 97 random steps of this kind, searched with one potential, a second search with twice the tries found a path more than 0.1 eV lower, or one with no barrier, in 16, where barriers averaged 0.9 eV. Three slower ones hadn't ended, and neither search can find a mechanism that wasn't among its routes.", "On our structures, mostly of non-metals, VASP's single points repeated 133 of r²SCAN+rVV10's barriers to 0.008 eV on average (1% of their mean size), and 159 reaction energies to 0.012 eV (1%). A finer k-mesh moved such values by under 0.01 eV on average (under 1%), and by 0.17 eV at most.", "Energies are electronic ones, extrapolated to no smearing, with no zero-point, thermal or entropy terms and no spin–orbit coupling. They hold for this slab and coverage, and the slab's size wasn't varied for this case."], "reacting_bonds": {"site_and_mechanism": "with the molecule's Hf brought to an As atom bonded to three In, and its Cl to an In atom bonded to three As, across the bond between those", "bonds_to_form": ["Hf61–As55", "Cl63–In49"], "bonds_to_break": ["Hf61–Cl63"], "bonds_free_to_break_or_stay": ["As55–In49"]}, "outcome": "One saddle was found on the path.", "values": [{"quantity": "barrier", "definition": "The energy of the saddle less that of the path's start.", "eV": {"r²SCAN+rVV10": 0.54, "HSE06-D3(BJ)": 0.5, "rev-vdW-DF2": 0.52, "RPBE": 0.35, "ωB97M-V": 0.54}, "agreement": "The slab's 4 methods with dispersion span 0.04 eV, or 7% of r²SCAN+rVV10's value.", "zero_point_term_to_add_eV": {"r²SCAN+rVV10": -0.01}}, {"quantity": "saddle's energy from the gas", "definition": "The energy of the saddle less that of the reactants apart. It's negative where the saddle lies below the gas's level.", "eV": {"r²SCAN+rVV10": -0.7, "HSE06-D3(BJ)": -1.04, "rev-vdW-DF2": -0.45, "RPBE": 0.49, "ωB97M-V": -0.82}, "agreement": "The slab's 4 methods with dispersion agree on the sign, and span 0.59 eV, or 84% of r²SCAN+rVV10's value. RPBE, without dispersion, has the opposite sign to r²SCAN+rVV10.", "zero_point_term_to_add_eV": {"r²SCAN+rVV10": 0.01}}, {"quantity": "reverse barrier", "definition": "The energy of the saddle less that of the path's end.", "eV": {"r²SCAN+rVV10": 0.12, "HSE06-D3(BJ)": 0.13, "rev-vdW-DF2": 0.11, "RPBE": -0.02, "ωB97M-V": 0.11}, "agreement": "The slab's 4 methods with dispersion span 0.02 eV, or 17% of r²SCAN+rVV10's value.", "zero_point_term_to_add_eV": {"r²SCAN+rVV10": 0.0}}, {"quantity": "largest rise", "definition": "Each method's own largest rise from one state to a later one, between the reactants and the products, among the states that it calculated. In r²SCAN+rVV10 it's from the path's start to the saddle.", "eV": {"r²SCAN+rVV10": 0.54, "HSE06-D3(BJ)": 0.5, "rev-vdW-DF2": 0.52, "RPBE": 0.5, "ωB97M-V": 0.54}, "agreement": "The slab's 4 methods with dispersion span 0.04 eV, or 7% of r²SCAN+rVV10's value.", "zero_point_term_to_add_eV": {"r²SCAN+rVV10": -0.01}}, {"quantity": "adsorption energy", "definition": "The energy of the path's start less that of the reactants apart. It's negative where the gas binds, before it reacts. Only places near the reacting sites were searched.", "eV": {"r²SCAN+rVV10": -1.24, "HSE06-D3(BJ)": -1.54, "rev-vdW-DF2": -0.96, "RPBE": 0.13, "ωB97M-V": -1.36}, "agreement": "The slab's 4 methods with dispersion agree on the sign, and span 0.58 eV, or 47% of r²SCAN+rVV10's value. RPBE, without dispersion, has the opposite sign to r²SCAN+rVV10.", "zero_point_term_to_add_eV": {"r²SCAN+rVV10": 0.01}}, {"quantity": "reaction energy", "definition": "The energy of the path's end less that of the reactants apart. It's negative where the step releases energy. The product is the minimum in which this path ends, and may not be the lowest.", "eV": {"r²SCAN+rVV10": -0.82, "HSE06-D3(BJ)": -1.16, "rev-vdW-DF2": -0.55, "RPBE": 0.5, "ωB97M-V": -0.93}, "agreement": "The slab's 4 methods with dispersion agree on the sign, and span 0.61 eV, or 74% of r²SCAN+rVV10's value. RPBE, without dispersion, has the opposite sign to r²SCAN+rVV10.", "zero_point_term_to_add_eV": {"r²SCAN+rVV10": 0.01}}], "rate_constants": {"about": "log₁₀ of rates in s⁻¹ over one saddle at one site, by harmonic transition-state theory. Each takes its method's energies, and r²SCAN+rVV10's quantum vibrations of the atoms that the zero-point terms cover, with those under 50 cm⁻¹ raised to that. The spread is that of the methods with dispersion. It isn't the whole error, since tunnelling, other paths, anharmonic motion and the other atoms' entropy are left out. None is given where a barrier is too low for the theory, or from a molecule that the method binds by under 3kT. They haven't been checked against measurements, and aren't rates of growth or etching.", "tables": [{"of": "From the gas over the saddle. It's for a free site and an ideal gas at 1 Torr, and holds while adsorbed molecules mostly desorb again. None is given where they would mostly fill the site.", "rates": [{"celsius": 300, "log10_per_second": {"r²SCAN+rVV10": null, "HSE06-D3(BJ)": null, "rev-vdW-DF2": 4.3, "RPBE": -3.9, "ωB97M-V": null}}, {"celsius": 400, "log10_per_second": {"r²SCAN+rVV10": null, "HSE06-D3(BJ)": null, "rev-vdW-DF2": 3.8, "RPBE": -3.1, "ωB97M-V": null}}]}, {"of": "From the path's start over the saddle. The molecule can desorb instead, so this doesn't rank gases by how readily they react.", "rates": [{"celsius": 100, "log10_per_second": {"r²SCAN+rVV10": 5.4, "HSE06-D3(BJ)": 6.0, "rev-vdW-DF2": 5.8, "RPBE": null, "ωB97M-V": 5.4}, "spread_in_decades": 0.6}, {"celsius": 200, "log10_per_second": {"r²SCAN+rVV10": 7.0, "HSE06-D3(BJ)": 7.4, "rev-vdW-DF2": 7.3, "RPBE": null, "ωB97M-V": 7.0}, "spread_in_decades": 0.4}, {"celsius": 300, "log10_per_second": {"r²SCAN+rVV10": 8.0, "HSE06-D3(BJ)": 8.4, "rev-vdW-DF2": 8.2, "RPBE": null, "ωB97M-V": 8.0}, "spread_in_decades": 0.4}, {"celsius": 400, "log10_per_second": {"r²SCAN+rVV10": 8.7, "HSE06-D3(BJ)": 9.0, "rev-vdW-DF2": 8.9, "RPBE": null, "ωB97M-V": 8.7}, "spread_in_decades": 0.3}]}, {"of": "Backwards from the path's end over the saddle.", "rates": [{"celsius": 100, "log10_per_second": {"r²SCAN+rVV10": 10.5, "HSE06-D3(BJ)": 10.4, "rev-vdW-DF2": 10.6, "RPBE": null, "ωB97M-V": 10.6}, "spread_in_decades": 0.2}, {"celsius": 200, "log10_per_second": {"r²SCAN+rVV10": 10.8, "HSE06-D3(BJ)": 10.7, "rev-vdW-DF2": 10.9, "RPBE": null, "ωB97M-V": 10.9}, "spread_in_decades": 0.2}, {"celsius": 300, "log10_per_second": {"r²SCAN+rVV10": 11.0, "HSE06-D3(BJ)": 11.0, "rev-vdW-DF2": 11.1, "RPBE": null, "ωB97M-V": 11.1}, "spread_in_decades": 0.1}, {"celsius": 400, "log10_per_second": {"r²SCAN+rVV10": 11.2, "HSE06-D3(BJ)": 11.1, "rev-vdW-DF2": 11.3, "RPBE": null, "ωB97M-V": 11.2}, "spread_in_decades": 0.2}]}]}, "notes": ["A separate search over sites and conformers found no product of this equation alone that lies more than 0.05 eV below this path's."], "states": {"about": "All of these are r²SCAN+rVV10's, unless a key names another method. An atom's number is its place in the cell, and a bonded neighbour is any atom within about 1.3 times the sum of the covalent radii, which at a saddle can be a mere contact. Energies count from the surface before the step, with any arriving gas far away. An imaginary wavenumber is from DFT's curvature along a direction that the optimiser's model gave, so its size is a lower limit. A slab's gap and edges are those of the whole thin slab at its k-points, surface states and underside included, so they aren't the material's own. Those points omit Γ, so they can overstate even the slab's gap, and serve only to compare states. Where a molecule has no bound empty level, its LUMO is a state of its box. The dipole is the whole cell's, and is positive where its positive end is on top.", "in_order": [{"state": "the surface before the step", "is": "a minimum", "lengths_Å": {"As55–In49": 2.61}, "bonded_neighbours_Å": {"In49": "As43 2.60, As55 2.61, As59 2.61", "As55": "In51 2.61, In49 2.61, In40 2.66"}, "bader_charges_e": {"In49": 0.74, "As55": -0.68}, "gap_eV": {"r²SCAN+rVV10": 1.69, "HSE06-D3(BJ)": 2.0}, "band_edges_from_the_vacuum_eV": {"r²SCAN+rVV10": {"highest_filled": -5.4, "lowest_empty": -3.71}, "HSE06-D3(BJ)": {"highest_filled": -5.54, "lowest_empty": -3.54}}, "dipole_e_Å": 0.0}, {"state": "the arriving gas", "is": "a molecule of HfCl₄", "lengths_Å": {"Hf61–Cl63": 2.3}, "bonded_neighbours_Å": {"Hf61": "Cl65 2.30, Cl62 2.30, Cl64 2.30, Cl63 2.30", "Cl63": "Hf61 2.30"}, "bader_charges_e": {"Hf61": 2.39, "Cl63": -0.6}, "homo_lumo_gap_eV": {"r²SCAN+rVV10": 5.88, "HSE06-D3(BJ)": 6.82}}, {"state": "the path's start", "is": "a minimum", "energy_eV": -1.24, "lengths_Å": {"Hf61–As55": 2.71, "Cl63–In49": 3.43, "Hf61–Cl63": 2.37, "As55–In49": 2.64}, "bonded_neighbours_Å": {"In49": "As59 2.58, As43 2.60, As55 2.64", "As55": "In49 2.64, In51 2.64, In40 2.68, Hf61 2.71", "Hf61": "Cl65 2.32, Cl63 2.37, Cl62 2.38, Cl64 2.48, As55 2.71", "Cl63": "Hf61 2.37"}, "bader_charges_e": {"In49": 0.81, "As55": -0.97, "Hf61": 2.33, "Cl63": -0.65, "sum over the atoms from the gas": -0.26}, "gap_eV": {"r²SCAN+rVV10": 1.73, "HSE06-D3(BJ)": 2.05}, "dipole_e_Å": -0.4, "other_bonds_since_the_reactants": "In50–Cl62 and In52–Cl64 formed"}, {"state": "the saddle", "is": "a saddle", "energy_eV": -0.7, "lengths_Å": {"Hf61–As55": 2.57, "Cl63–In49": 2.42, "Hf61–Cl63": 3.73, "As55–In49": 2.72}, "angles_deg": {"Cl63–Hf61–As55": 67, "In49–As55–Hf61": 103, "Hf61–Cl63–In49": 82, "As55–In49–Cl63": 90}, "imaginary_wavenumber_per_cm": 43, "bonded_neighbours_Å": {"In49": "Cl63 2.42, As59 2.61, As43 2.63, As55 2.72", "As55": "Hf61 2.57, In40 2.64, In51 2.64, In49 2.72", "Hf61": "Cl62 2.30, Cl65 2.31, Cl64 2.34, As55 2.57", "Cl63": "In49 2.42"}, "bader_charges_e": {"In49": 1.02, "As55": -1.05, "Hf61": 2.25, "Cl63": -0.66, "sum over the atoms from the gas": -0.27}, "gap_eV": {"r²SCAN+rVV10": 1.72, "HSE06-D3(BJ)": 2.04}, "dipole_e_Å": -0.33}, {"state": "the path's end", "is": "a minimum", "energy_eV": -0.82, "lengths_Å": {"Hf61–As55": 2.57, "Cl63–In49": 2.39, "Hf61–Cl63": 4.82, "As55–In49": 2.77}, "bonded_neighbours_Å": {"In49": "Cl63 2.39, As59 2.61, As43 2.62, As55 2.77", "As55": "Hf61 2.57, In51 2.66, In40 2.69, In49 2.77", "Hf61": "Cl65 2.29, Cl62 2.33, Cl64 2.34, As55 2.57", "Cl63": "In49 2.39"}, "bader_charges_e": {"In49": 1.02, "As55": -1.06, "Hf61": 2.22, "Cl63": -0.65, "sum over the atoms from the gas": -0.28}, "gap_eV": {"r²SCAN+rVV10": 1.68, "HSE06-D3(BJ)": 2.02}, "dipole_e_Å": -0.18}]}, "structures": {"about": "Positions in Å of the reacting groups and the atoms that hold them, with the vacuum along +z. The slab is periodic in its plane, so two bonded atoms may be printed a cell apart. The minima and saddles are r²SCAN+rVV10's.", "the path's start": "In40 6.48 3.11 12.67; As43 4.28 -1.58 12.70; In49 4.16 0.35 14.44; In50 4.32 6.44 14.57; In51 8.81 0.35 14.37; In52 8.53 6.39 14.56; As55 6.49 1.52 14.83; As59 2.11 1.76 15.13; Hf61 6.22 2.94 17.12; Cl62 4.65 4.72 16.91; Cl63 4.61 1.30 17.70; Cl64 8.13 4.33 16.34; Cl65 7.43 2.58 19.07", "the saddle": "In40 6.48 3.17 12.57; As43 4.27 -1.54 12.74; In49 4.12 0.11 14.79; In50 4.29 6.52 14.45; In51 8.81 0.30 14.34; In52 8.57 6.46 14.49; As55 6.46 1.48 14.60; As59 2.13 1.75 15.17; Hf61 6.80 2.39 16.98; Cl62 4.76 3.09 17.79; Cl63 4.83 -0.77 16.92; Cl64 8.10 4.32 16.74; Cl65 8.02 0.89 18.24", "the path's end": "In40 6.44 3.11 12.63; As43 4.28 -1.53 12.70; In49 4.07 0.04 14.78; In50 4.31 6.49 14.50; In51 8.81 0.34 14.37; In52 8.59 6.48 14.45; As55 6.43 1.47 14.75; As59 2.13 1.75 15.17; Hf61 6.52 3.04 16.78; Cl62 4.59 4.35 16.72; Cl63 4.46 -1.32 16.71; Cl64 8.42 4.40 16.70; Cl65 6.57 1.72 18.64"}, "run_times": ["search for the step's paths with the learned potential PET-MAD and D3(BJ) (65 atoms): 1,560 s on 16 vCPUs (Intel Xeon).", "first guesses at the step's saddles with the learned potential PET-MAD and D3(BJ) (65 atoms): 147 s on 16 vCPUs (Intel Xeon).", "searches for saddles and their ends with a learned potential, and not DFT, 3 runs (65 atoms): 9 to 297 s each on one shared H100.", "turning groups about their bonds, with no energies: 2 s on 4 vCPUs (Intel Xeon).", "relaxations with a learned potential, and not DFT, 2 runs (65 atoms): 29 to 30 s each on one shared H100.", "checks of the proposed structures with the learned potential PET-MAD and D3(BJ), 2 runs (65 atoms): 18 to 116 s each on 8 vCPUs (AMD EPYC).", "r²SCAN+rVV10 relaxation in our DFT code, with the learned potential PET-MAD choosing the steps, 7 runs (60 to 65 atoms): 46 to 162 s each on 16 vCPUs (AMD EPYC, AMD EPYC 9755, Intel Xeon, Intel Xeon 6975P-C).", "r²SCAN+rVV10 single point in our DFT code, with a search for lower electronic states, 10 runs (60 to 65 atoms): 146 to 554 s each on 16 vCPUs (AMD EPYC, AMD EPYC 9755, Intel Xeon).", "r²SCAN+rVV10 relaxation of a molecule in our DFT code, with the learned potential PET-MAD choosing the steps (5 atoms): 16 s on 8 vCPUs (AMD EPYC).", "r²SCAN+rVV10 single point of a molecule in our DFT code, with a search for lower electronic states (5 atoms): 28 s on 8 vCPUs (AMD EPYC).", "r²SCAN+rVV10 search for saddles and their ends in our DFT code, with the learned potential PET-MAD choosing the steps (65 atoms): 1,782 s on 16 vCPUs (AMD EPYC).", "search for the lowest product with the learned potential PET-MAD and D3(BJ) (65 atoms): 193 s on 16 vCPUs (AMD EPYC).", "rev-vdW-DF2 single point of a molecule in our DFT code, with a search for lower electronic states (5 atoms): 20 s on 8 vCPUs (AMD EPYC).", "RPBE single point of a molecule in our DFT code, with a search for lower electronic states (5 atoms): 10 s on 8 vCPUs (AMD EPYC).", "HSE06-D3(BJ) single point of a molecule in our DFT code, with a search for lower electronic states (5 atoms): 24 s on 8 vCPUs (AMD EPYC).", "ωB97M-V single point of a molecule in our DFT code, with a search for lower electronic states (5 atoms): 48 s on 8 vCPUs (AMD EPYC).", "rev-vdW-DF2 single point in our DFT code, with a search for lower electronic states (60 atoms): 103 s on 16 vCPUs (Intel Xeon).", "RPBE single point in our DFT code, with a search for lower electronic states (60 atoms): 162 s on 16 vCPUs (Intel Xeon).", "HSE06-D3(BJ) single point in our DFT code, with a search for lower electronic states (60 atoms): 837 s on 16 vCPUs (Intel Xeon).", "ωB97M-V single point in our DFT code, with a search for lower electronic states (60 atoms): 3,925 s on 16 vCPUs (Intel Xeon).", "rev-vdW-DF2 single points on 3 structures in our DFT code, with a search for lower electronic states (65 atoms): 464 s on 16 vCPUs (Intel Xeon).", "RPBE single points on 3 structures in our DFT code, with a search for lower electronic states (65 atoms): 193 s on 16 vCPUs (AMD EPYC).", "HSE06-D3(BJ) single points on 3 structures in our DFT code, with a search for lower electronic states (65 atoms): 2,517 s on 16 vCPUs (AMD EPYC).", "a run of our DFT code that needed more memory (65 atoms): 814 s on 16 vCPUs (AMD EPYC).", "ωB97M-V single points on 3 structures in our DFT code, with a search for lower electronic states (65 atoms): 11,255 s on 32 vCPUs (AMD EPYC 9755).", "r²SCAN+rVV10 force constants by finite differences in our DFT code, 4 runs (60 to 65 atoms): 487 to 1,982 s each on 16 vCPUs (AMD EPYC, Intel Xeon).", "r²SCAN+rVV10 force constants by finite differences in our DFT code (5 atoms): 83 s on 8 vCPUs (AMD EPYC)."]}